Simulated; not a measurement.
{"formula": "CsMnI3", "space_group": "P6_3/mmc", "property": "lattice thermal conductivity", "of": {"temperature_K": 300}, "method": {"name": "the phonons' Boltzmann equation with three-phonon, four-phonon and isotope scattering but none by spins, and wave-like tunnelling between branches, on forces from r²SCAN+U+rVV10", "program": "The DFT code, phono3py 4.13 and FourPhonon 1.3, with our own scripts for the force constants", "known_error": "In our tests near 300 K, some in PBEsol, crystals that were too anharmonic for this method or had imaginary modes came out at 0.3 to 4 times the measured value."}, "notes": ["Wavevectors q are in the reciprocal axes of the conventional cell.", "The values leave out spin–orbit coupling.", "The remaining notes are on the crystal's structure and ground state.", "In our tests on five chlorides and bromides, the gap in r²SCAN with a U was up to 1.5 eV too narrow.", "With spin–orbit coupling a gap in r²SCAN+U+rVV10 is usually too narrow, so it needn't be nearer the real one than the gap without.", "r²SCAN+U+rVV10 can choose the wrong magnetic order, or give one to a crystal that really has none."], "caution": "Some of these results are doubtful; see the notes after them.", "structure": {"cell": {"a": 8.157, "c": 6.883}, "sites": [["Cs", "2c", "1/3", "2/3", 0.25], ["Mn", "2a", 0, 0, 0], ["I", "6h", 0.8341, 0.6682, 0.25]], "relaxed_in": "r²SCAN+U+rVV10 (U = 1.7 eV on Mn)", "starting_structure": "a measured one from the Crystallography Open Database"}, "values": {"conductivity_W_per_m_K": null}, "ground_state": {"method": "r²SCAN+U+rVV10", "program": "dft", "energy_above_hull_meV_per_atom": 0, "magnetic_order": "antiferromagnetic"}, "notes_on_the_results": {"notes": ["The conductivity isn't settled, since at 300 K the calculated widths of its phonons are on average 9.6% of their frequencies, and we trust this perturbation theory only up to 8%. The fitted force constants give no imaginary phonon.", "The solution itself came to 0.45 W/(m K), as a mean over directions. That and the figures below may be far off, and count as no values. In our tests, crystals that were too anharmonic mostly came out at 0.4 to 0.9 times their measured conductivities, but CuI at 4 times. The force constants were fitted to the forces in 34 randomly displaced supercells, with Born charges found by perturbation theory with PBEsol+U, on the crystal as relaxed in that, with a U of 3.9 eV on Mn.", "By direction, the solution came to 0.25 W/(m K) in the plane of a and b, and 0.84 along c.", "The forces are those of the antiferromagnetic state that was calculated, at 0 K. Its spins then have less symmetry than the crystal, so the fit averages the force constants over their domains, and misses the harmonic forces by 0.9%. Heat that the spins carry is left out, and so is their scattering of phonons. That scattering would lower the lattice's part, above all where the spins are disordered. In our test at 300 K, MnF₂, MnO and MnTe, and NiO and Fe₂O₃ with a U, came out at 0.7 to 1.4 times their measured conductivities, but Cr₂O₃ at 3.4 times.", "The heat capacity is 1.03 MJ/(m³ K). In displacements as large as classical thermal motion's, the cubic forces are 29% of the harmonic ones. The strongest bonds set that figure, which says little of a loosely held atom. Over all the modes, most of which carry little heat, the phonons' widths are on average 9.6% of their frequencies. Four-phonon collisions make 24% of the scattering of those that carry the heat.", "Half of the heat is carried by phonons below 31 cm⁻¹, and nine tenths below 126, in a spectrum that reaches 182. Half is carried by free paths of over 3.6 nm, in modes that hold 3.6% of the heat capacity. Half is carried by phonons that are faster than 1.4 km/s, and half by those that live longer than 2.2 ps. These medians follow whichever modes still carry the heat, so more scattering can raise them. Those figures are of the mean over directions. In the worst one, half of the heat is carried by modes that hold 0.46% of the heat capacity, and the carriers' velocities have a median component that way of 1.1 km/s, and their lifetimes a median of 4.5 ps. In the best, those are 3.4%, 1.6 km/s and 1.9 ps.", "By frequency, in steps of 20 cm⁻¹ from zero, the shares of the heat are 31, 25, 17, 10, 3, 2 and 7%, with 5% above 140. By branch, counted from the lowest at each wavevector, the first 6 carry 19, 18, 14, 2, 1 and 2%, and the other 24 together 45%.", "These are the 8 modes with the largest shares of the heat on this mesh of 891 wavevectors, each with its number of equivalent wavevectors, its frequency, speed and lifetime, and their joint share: branch 3 at q = (1/9, 0, 0), ×6, 13 cm⁻¹, 2.5 km/s, 17 ps, 3.9%; branch 2 at q = (1/9, 0, 1/11), ×12, 11 cm⁻¹, 1.7 km/s, 13 ps, 2.4%; branch 3 at q = (1/9, 0, 1/11), ×12, 14 cm⁻¹, 2.0 km/s, 9.4 ps, 2.4%; branch 2 at q = (1/9, 0, 0), ×6, 8 cm⁻¹, 1.4 km/s, 28 ps, 2.0%; branch 1 at q = (2/9, 1/9, 1/11), ×24, 14 cm⁻¹, 2.3 km/s, 3.7 ps, 1.7%; branch 1 at q = (1/3, 1/9, 1/11), ×24, 15 cm⁻¹, 2.2 km/s, 3.6 ps, 1.6%; branch 1 at q = (1/9, 1/9, 1/11), ×12, 12 cm⁻¹, 2.3 km/s, 5.0 ps, 1.4%; branch 1 at q = (1/3, 2/9, 1/11), ×24, 15 cm⁻¹, 2.2 km/s, 3.3 ps, 1.4%. The modes nearest Γ also stand for the longer waves that the mesh misses, so their shares, and those of the lowest frequencies, depend on the mesh. The four-phonon rates are sampled at random, so the lifetime and share of a mode that is scattered mostly that way can be far off.", "It would be 31% higher without four-phonon scattering, the same with one isotope of each element, and 1% higher by relaxation times. Tunnelling between modes gives 22% of it, or 0.10 W/(m K), which is left out of the shares of the heat above. Our own correction for the longest sound waves, which phono3py's mesh samples poorly, gives 5% of the conductivity. In grains of 100 nm, whose walls scatter every phonon, it is 0.42 W/(m K), or 93% as much. That includes 0.10 W/(m K) of tunnelling, which was calculated again with the walls' scattering added to the modes' widths. Of the heat in those grains, tunnelling aside, half is carried below 36 cm⁻¹ and nine tenths below 127, and the lowest three branches carry 47%. With tunnelling, the conductivity within such a grain is 0.23 W/(m K) along a, 0.23 along b and 0.81 along c. Tunnelling isn't calculated again for the mean values without four-phonon scattering and with one isotope of each element, but is held at 0.10 W/(m K).", "By the fitted force constants, the lowest optical mode at Γ is 21 cm⁻¹, moving the atoms mostly perpendicular to c, with 100% of its kinetic energy on I; and the lowest mode of the waves that double the cell, at M, is 9 cm⁻¹, moving the atoms mostly along c, with 85% of its kinetic energy on I and 12% on Mn. Under 40 cm⁻¹ the fit can be off by tens of cm⁻¹, and can hide a weak instability. A mode can be low because its atoms are heavy, so these shares needn't show which atom is held most loosely.", "At 300 K its phonons are strongly damped. Heat then also shifts their frequencies, which is left out, and can change the value by a third or more.", "In its harmonic spectrum, by frozen waves, a mode at Γ or on the zone's boundary is too soft, beside the calculation's noise, to be sure of its frequency or that it's real.", "The remaining notes are on the crystal's structure and ground state.", "The ground state's band edges weren't searched for again with spin–orbit coupling, so its gap with that may be too wide."]}, "run_times": {"this_property": ["Drawing of randomly displaced supercells: 1 s on 4 vCPUs (AMD EPYC).", "r²SCAN+U+rVV10 single point, 38 runs (spin-polarised): from 23 s (60 atoms, 2 k-points) to 82 s (100 atoms, 2 k-points) on 16 vCPUs (AMD EPYC), summing to 29 min.", "PBEsol+U single point (20 atoms, 18 k-points, spin-polarised): 23 s on 4 vCPUs (AMD EPYC).", "PBEsol+U relaxation, 2 runs (20 atoms, spin-polarised): 17 s (48 k-points, 2 steps) and 18 s (18 k-points, 5 steps) on 16 vCPUs (AMD EPYC).", "PBEsol+U single point with band energies, 3 runs (20 atoms, 48 k-points, spin-polarised): from 20 s (bands at 12 k-points) to 58 s (bands at 68 k-points) on 16 vCPUs (AMD EPYC), summing to 2.2 min.", "PBEsol+U DFPT permittivity and Born charges with their ground state (20 atoms, 18 k-points, further k-points of its own for the field's response, spin-polarised): 97 s on 16 vCPUs (AMD EPYC).", "phono3py and FourPhonon, phonon Boltzmann transport with three-phonon scattering and randomly sampled four-phonon processes, after a fit of force constants to given forces (10 atoms, 891 three-phonon q-points): 2.3 min on 16 vCPUs (Intel Xeon).", "Together these used 9.7 vCPU-hours."]}}